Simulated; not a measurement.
{"formula": "MgZn4In", "space_group": "F-43m", "property": "relaxed structure and formation energy", "method": {"name": "r²SCAN", "program": "dft", "known_error": "On alloys and other crystals with few anions or none in our tests, it missed measured formation enthalpies by 0.05 eV per atom and volumes by 1.5% on average. Its competing phases and elements may have used any of our builds. Put on one zero, their energies agreed within 0.13 meV per atom in nine of ten, but about one magnetic run in fifty ended in another state."}, "notes": ["A learned potential took the relaxation's first steps, and DFT finished it. No distortion of lower symmetry was looked for, except any that an order of spins or orbitals brings, so the crystal may be unstable against one.", "The hull is built from a list of measured and predicted phases of these elements, in the same method. Most of those were relaxed by a learned potential and then loosely by DFT, which in a few left the potential's cell as it was.", "The states at the Fermi level are averaged over about 0.1 eV.", "The formation energy is relative to hcp Mg, hcp Zn and tetragonal In.", "Our list of phases has no other structure of this formula, so none was compared."], "structure": {"cell": {"a": 7.419}, "sites": [["Mg", "4a", 0, 0, 0], ["Zn", "16e", 0.6259, 0.6259, 0.6259], ["In", "4c", 0.25, 0.25, 0.25]], "relaxed_in": "r²SCAN", "before_relaxation": {"source": "a calculated one from the Alexandria database", "space_group": "F-43m", "cell": {"a": 7.547}, "sites": [["Mg", "4a", 0, 0, 0], ["Zn", "16e", 0.6259, 0.6259, 0.6259], ["In", "4c", 0.25, 0.25, 0.25]]}}, "values": {"formation_energy_eV_per_atom": -0.015, "energy_above_hull_meV_per_atom": 74, "cohesive_energy_eV_per_atom": 1.68, "band_gap_eV": 0.0, "states_at_fermi_level_per_eV_per_atom": 0.37, "unenhanced_sommerfeld_coefficient_mJ_per_K2_per_mol_of_atoms": 0.87, "density_g_per_cm3": 6.52, "volume_Å3_per_atom": 17.02, "magnetic_order": "none", "dimensions_of_bonding": 3, "is_polar": false, "nearest_neighbours_Å": {"Zn–Zn": 2.61, "Mg–Zn": 3.07, "Zn–In": 3.08}, "neighbours": {"Mg": "12 Zn at 3.07 Å and 4 In at 3.21 Å", "Zn": "6 Zn (3 at 2.61 and 3 at 2.64 Å), 3 Mg at 3.07 Å and 3 In at 3.08 Å [icosahedron]", "In": "12 Zn at 3.08 Å and 4 Mg at 3.21 Å"}, "lowest_mixture_of_other_formulas": [{"formula": "Mg2Zn11", "space_group": "Pm-3", "share_of_atoms": 0.464, "formation_energy_eV_per_atom": -0.084, "structure_is_from": "the Materials Project"}, {"formula": "MgZn2", "space_group": "P6_3/mmc", "share_of_atoms": 0.286, "formation_energy_eV_per_atom": -0.165, "structure_is_from": "the Materials Project"}, {"formula": "ZnIn2", "space_group": "Fm-3m", "share_of_atoms": 0.25, "formation_energy_eV_per_atom": -0.011, "structure_is_from": "Alexandria"}], "energy_above_that_mixture_meV_per_atom": 74}, "notes_on_the_results": {"notes": ["No lower state came from starting with parallel spins."]}, "run_times": {"relaxation_and_ground_state": ["The learned potential PET-MAD, first guess at the structure, which DFT may not use (6 atoms): 16 s on 4 vCPUs (AMD EPYC).", "r²SCAN single point, 5 runs (6 atoms): from 5 s (7×7×7 k-mesh, light settings) to 9 s (5×5×5 k-mesh, spin-polarised) on 4 vCPUs (AMD EPYC), summing to 35 s.", "r²SCAN relaxation (6 atoms, 7×7×7 k-mesh, 5 steps): 9 s on 4 vCPUs (AMD EPYC).", "r²SCAN single point with band energies (6 atoms, 432 k-points, bands at 83 k-points): 9 s on 4 vCPUs (AMD EPYC).", "Together these used 4.6 vCPU-minutes."]}}